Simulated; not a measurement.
{"formula": "K2PO3F", "space_group": "Pnma", "property": "refractive index and optical absorption", "method": {"name": "r²SCAN by independent particles, moved to HSE06's gap, without excitons, local fields, phonons or spin–orbit coupling", "program": "dft", "known_error": "In our tests on 54 crystals with direct gaps over 1.2 eV, it missed the refractive index measured below the gap by 3% on average, while Abbe numbers were about a quarter too high, and absorption near the edge was often only half the measured."}, "notes": ["The onsets share the error of HSE06's gap. In our tests on 19 crystals other than halides to which it gave over 6 eV, HSE06 missed the measured gap, mostly an edge of absorption, by 0.65 eV on average, and was usually too narrow.", "The remaining notes are on the crystal's structure and ground state.", "The gap in r²SCAN is typically 20 to 30% too narrow, by our tests."], "values": {"refractive_index_at_long_wavelengths": 1.49, "electronic_permittivity": 2.23, "refractive_index_at_589_nm": 1.5, "refractive_index_at_589_nm_by_polarisation": {"along a": 1.49, "along b": 1.51, "along c": 1.51}, "birefringence_at_long_wavelengths": 0.022, "birefringence_at_589_nm": 0.023, "abbe_number": 83, "onset_of_direct_absorption_at_1_per_μm_eV": 7.56, "onset_above_band_gap_eV": 1.15, "onset_of_direct_absorption_at_10_per_μm_eV": 8.8, "direct_absorption_at_589_nm_per_μm": 0, "efficiency_of_an_ideal_solar_cell_0.5_μm_thick_by_direct_absorption_percent": 0.0}, "structure": {"cell": {"a": 7.554, "b": 5.935, "c": 10.075}, "sites": [["K", "4c", 0.0121, 0.25, 0.2196], ["K", "4c", 0.1724, 0.25, 0.5734], ["P", "4c", 0.2366, 0.25, 0.9118], ["O", "4c", 0.3205, 0.25, 0.048], ["O", "8d", 0.2381, 0.5356, 0.334], ["F", "4c", 0.0232, 0.25, 0.9443]], "relaxed_in": "r²SCAN", "starting_structure": "a calculated one from the Materials Project"}, "ground_state": {"method": "r²SCAN", "program": "dft", "energy_above_hull_meV_per_atom": 0, "magnetic_order": "none"}, "notes_on_the_results": {"notes": ["Every transition is moved up by 1.07 eV, which makes the least direct gap 6.41 eV, as in HSE06. That is also its band gap.", "The transition across r²SCAN's least direct gap, at Γ, is forbidden or nearly so: its Kane energy 2|p|²/m is under 0.01 eV. The first transition at that point whose mean Kane energy is 1 eV or more lies 1.79 eV higher.", "Direct absorption that is under 1 per μm, but can still matter in a thick piece, begins at the least direct gap of 6.41 eV.", "Some polarisation reaches 1 per μm at 7.43 eV, and at 8.00 eV all of them do, a spread of 0.56 eV. By axis, it is first reached at 8.00 eV along a, 7.46 eV along b and 7.43 eV along c.", "Up to 13 eV, the mean ε₂, smoothed, has a peak of 2.7 at 10.9 eV."]}, "run_times": {"this_property": ["HSE06 single point with band energies (28 atoms, 18 k-points, bands at 6 k-points): 38 s on 16 vCPUs (AMD EPYC).", "r²SCAN single point with independent-particle optics, 2 runs (28 atoms, 54 k-points): 32 s (1 k-point for the optics, 57 empty bands) and 21 min (93 empty bands) on 4 vCPUs (AMD EPYC).", "Together these used 95 vCPU-minutes."]}}